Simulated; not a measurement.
{"material": "amorphous Si₅₃Al₄₇ oxynitride with 41% N", "family": "silicate glasses and oxynitrides", "design": {"base": "Si", "second": "Al", "second_percent": 47, "third": null, "third_percent": 0, "fourth": null, "fourth_percent": 0, "nitrogen": 41}, "nominal_atomic_percent": {"Al": 19.07, "N": 24.37, "O": 35.06, "Si": 21.5}, "method": "One cell of this glass, which learned potentials quenched from the melt and DFT then relaxed. One cell's values scatter about the glass's. Springs kept the hot anions from pairing. So fast a quench leaves more disorder than a real glass has, and the composition may really crystallise or unmix. VASP then calculated the cells in r²SCAN+rVV10 at one k-point, without spin. A cell counts as relaxed if no force is over 0.15 eV/Å. A learned potential proposes how the ions follow a strain or a field, and directions in which it slides are pinned. That can leave one cell's modulus a fifth too high. The moduli are Voigt's averages, an upper bound. Neighbours are counted within 1.32 times the cation's usual distance to its three nearest anions, and their means are over the cations. The mean bond length averages each kind of bond's median. The formation energy is from the elements' crystals and molecules, whose runs had their own cutoff and k-meshes, with no correction. The electrons' responses are plain r²SCAN's. The spectrum is of independent electrons on a finer mesh, with the empty bands raised by HSE06's shift. Tauc's line is fitted where α is 30,000 to 200,000 per cm, and no gap is given where it ends well below the cells' lowest transitions. The index is at 633 nm, from ε∞ in a finite field, with that spectrum's dispersion.", "check_against_measurements": {"summary": "Against measurements on dense films and bulk glasses of oxides and oxynitrides, this method's mean error, and its root-mean-square error in a change, were: density 1% low and 5% (45 cases); Young's modulus 18% low and 21% (29 cases); index 1% high and 3% (34 cases); dielectric constant κ 3% low and 37% (76 cases); Tauc gap 13% low and 23% (31 cases, and 1 with no value). Over amorphous materials of all sorts, they were 1% high and 2% for 50 bond lengths, and 1% high and 13% for 53 coordination numbers. No formation energy or thermal conductivity was compared.", "properties": {"density": {"bar": "met", "least_change_taken_as_resolved": "12%"}, "Young's modulus": {"bar": "missed, with an error in a change of 21% (23% among films), against a bar of 11% and 64% for predicting no change", "least_change_taken_as_resolved": "26%"}, "refractive index": {"bar": "missed, with an error in a change of 4.1% among films, against a bar of 3.5% and 19% for predicting no change", "least_change_taken_as_resolved": "7%"}, "dielectric constant κ": {"bar": "missed, with an error in a change of 37% (45% among films), against a bar of 15% and 90% for predicting no change", "least_change_taken_as_resolved": "57%"}, "Tauc gap": {"bar": "missed, with an error in a change of 23%, against a bar of 9% and 39% for predicting no change", "least_change_taken_as_resolved": "26%"}, "mean bond length": {"bar": "missed, with an error in a change of 2.7% among films, against a bar of 2% and 22% for predicting no change", "least_change_taken_as_resolved": "4%"}, "mean coordination number": {"bar": "missed, with an error in a change of 13% (15% among films), against a bar of 10% and 69% for predicting no change", "least_change_taken_as_resolved": "17%"}}}, "atoms_in_the_cell": {"Al": 19, "N": 25, "O": 35, "Si": 22}, "density_g_per_cm3": 2.767, "youngs_modulus_gpa": 140.56, "mean_coordination": 4.122, "mean_bond_length_angstrom": 1.755, "formation_energy_ev_per_atom": -2.195, "static_dielectric_constant": 7.577, "refractive_index": 1.752, "tauc_gap_ev": 5.075, "bulk_modulus_gpa": 85.893, "shear_modulus_gpa": 57.266, "electronic_dielectric_constant": 3.008, "hse06_gap_between_levels_at_gamma_ev": 4.352, "failures": [], "structure_from_the_learned_potential": {"cubic_cell_side_angstrom": 10.705, "positions_angstrom": {"Al": [[1.021, 3.372, 9.351], [1.209, 6.438, 9.497], [3.426, 5.458, 8.496], [1.087, 5.101, 6.857], [4.217, 4.224, 2.786], [10.673, 8.15, 3.373], [4.424, 7.768, 1.098], [8.472, 7.949, 8.977], [3.424, 4.836, 0.366], [1.919, 2.147, 1.461], [7.904, 1.651, 4.794], [4.65, 1.769, 0.529], [6.314, 6.155, 9.984], [1.806, 1.933, 7.035], [3.03, 9.365, 2.794], [5.504, 3.442, 9.139], [9.322, 3.52, 2.825], [5.549, 7.916, 4.03], [8.568, 6.459, 4.016]], "N": [[2.355, 5.29, 3.94], [9.046, 8.189, 4.343], [8.606, 3.128, 1.216], [9.937, 1.907, 6.682], [3.508, 3.199, 1.405], [5.744, 10.604, 7.464], [0.023, 6.038, 8.129], [8.605, 4.262, 7.246], [9.155, 8.952, 10.3], [4.017, 7.111, 4.584], [5.326, 7.744, 10.25], [3.713, 6.148, 1.76], [1.459, 2.086, 5.226], [7.988, 6.243, 9.063], [4.846, 4.554, 4.473], [4.762, 5.016, 9.705], [2.081, 4.83, 9.804], [0.11, 4.523, 5.382], [0.967, 9.864, 10.174], [4.995, 1.604, 9.196], [3.628, 9.84, 9.154], [8.386, 10.704, 5.503], [9.563, 0.948, 10.115], [9.76, 3.526, 9.273], [2.938, 5.437, 6.749]], "O": [[1.379, 3.518, 7.616], [2.906, 7.202, 8.984], [8.225, 4.761, 3.512], [7.652, 1.916, 8.275], [1.885, 7.992, 3.183], [7.681, 8.769, 7.715], [3.02, 9.079, 0.978], [7.035, 1.507, 3.331], [0.619, 2.7, 0.356], [7.061, 5.504, 5.506], [10.307, 10.25, 7.717], [1.169, 1.439, 8.744], [10.451, 6.363, 3.484], [5.41, 0.532, 1.529], [3.242, 1.014, 7.072], [8.069, 0.029, 1.462], [2.907, 0.93, 0.417], [1.133, 1.205, 2.688], [4.657, 8.636, 2.65], [7.067, 5.423, 0.669], [5.91, 4.074, 7.582], [6.698, 6.647, 3.446], [7.071, 10.57, 9.817], [6.482, 8.655, 5.474], [0.292, 3.988, 2.708], [9.481, 2.393, 4.197], [0.322, 10.476, 5.044], [6.147, 2.961, 0.135], [0.54, 7.244, 0.137], [10.571, 9.072, 1.923], [2.798, 10.54, 3.998], [6.858, 9.63, 3.369], [5.024, 8.041, 7.587], [6.106, 4.029, 2.51], [7.073, 2.89, 5.6]], "Si": [[7.058, 3.908, 1.123], [9.67, 2.563, 0.032], [0.69, 5.032, 3.871], [6.459, 5.007, 3.953], [6.755, 0.275, 2.375], [9.233, 5.263, 8.489], [10.678, 8.724, 0.359], [4.222, 0.403, 8.142], [3.655, 5.549, 5.245], [7.089, 4.203, 6.511], [0.129, 0.235, 9.15], [10.632, 2.839, 5.351], [7.885, 9.338, 4.656], [9.006, 2.755, 7.868], [2.606, 10.138, 10.491], [6.524, 0.83, 8.671], [1.467, 0.738, 4.211], [4.24, 8.216, 9.024], [6.24, 9.012, 7.095], [2.986, 6.717, 3.257], [9.917, 0.186, 6.235], [8.451, 10.453, 10.647]]}}, "structure_relaxed_by_dft": {"cubic_cell_side_angstrom": 10.698, "positions_angstrom": {"Al": [[1.014, 3.367, 9.341], [1.215, 6.439, 9.495], [3.427, 5.451, 8.494], [1.088, 5.101, 6.854], [4.19, 4.228, 2.813], [10.666, 8.146, 3.375], [4.423, 7.768, 1.09], [8.46, 7.939, 8.983], [3.419, 4.832, 0.373], [1.916, 2.149, 1.459], [7.9, 1.652, 4.786], [4.642, 1.772, 0.53], [6.309, 6.145, 9.984], [1.807, 1.928, 7.03], [3.025, 9.374, 2.786], [5.512, 3.441, 9.126], [9.327, 3.523, 2.82], [5.553, 7.928, 4.017], [8.559, 6.454, 4.029]], "N": [[2.378, 5.277, 3.929], [9.044, 8.183, 4.34], [8.598, 3.119, 1.216], [9.913, 1.902, 6.674], [3.504, 3.202, 1.417], [5.744, 10.599, 7.453], [0.026, 6.037, 8.131], [8.61, 4.261, 7.238], [9.146, 8.938, 10.306], [4.027, 7.107, 4.584], [5.334, 7.74, 10.238], [3.714, 6.146, 1.753], [1.446, 2.082, 5.227], [7.974, 6.234, 9.059], [4.865, 4.553, 4.487], [4.755, 5.003, 9.705], [2.082, 4.821, 9.793], [0.117, 4.527, 5.376], [0.963, 9.856, 10.164], [4.981, 1.608, 9.18], [3.625, 9.83, 9.144], [8.368, 0.002, 5.502], [9.547, 0.943, 10.102], [9.749, 3.523, 9.271], [2.936, 5.436, 6.75]], "O": [[1.366, 3.512, 7.605], [2.907, 7.194, 8.991], [8.227, 4.765, 3.486], [7.639, 1.926, 8.284], [1.889, 7.993, 3.192], [7.686, 8.762, 7.714], [3.014, 9.079, 0.972], [7.024, 1.496, 3.332], [0.617, 2.691, 0.354], [7.095, 5.518, 5.486], [10.303, 10.235, 7.706], [1.163, 1.441, 8.733], [10.462, 6.363, 3.49], [5.389, 0.527, 1.532], [3.229, 0.995, 7.058], [8.052, 0.012, 1.468], [2.902, 0.944, 0.397], [1.133, 1.2, 2.682], [4.639, 8.623, 2.643], [7.06, 5.411, 0.671], [5.928, 4.099, 7.581], [6.694, 6.651, 3.433], [7.057, 10.566, 9.813], [6.484, 8.64, 5.476], [0.307, 3.983, 2.702], [9.474, 2.397, 4.192], [0.313, 10.466, 5.035], [6.144, 2.947, 0.128], [0.552, 7.237, 0.15], [10.58, 9.08, 1.93], [2.796, 10.538, 4.004], [6.823, 9.612, 3.38], [5.021, 8.034, 7.576], [6.093, 4.023, 2.512], [7.082, 2.899, 5.589]], "Si": [[7.051, 3.895, 1.13], [9.661, 2.556, 0.029], [0.703, 5.031, 3.866], [6.459, 5.007, 3.938], [6.735, 0.263, 2.377], [9.227, 5.266, 8.481], [10.673, 8.718, 0.367], [4.216, 0.395, 8.125], [3.669, 5.551, 5.254], [7.102, 4.217, 6.496], [0.122, 0.231, 9.14], [10.621, 2.844, 5.353], [7.882, 9.329, 4.655], [8.998, 2.75, 7.862], [2.599, 10.138, 10.476], [6.512, 0.832, 8.666], [1.46, 0.738, 4.212], [4.242, 8.21, 9.018], [6.243, 9.004, 7.091], [2.997, 6.722, 3.252], [9.902, 0.181, 6.229], [8.439, 10.44, 10.643]]}}, "run_times": ["melt and quench on the learned potential PET-MAD-S 1.6 (with VASP's single points, to correct its pressure), 6 runs (99 to 101 atoms): 5,156 to 7,189 s each on 4 vCPUs (AMD EPYC).", "r²SCAN+rVV10 relaxation in VASP, 6 runs (99 to 101 atoms): 212 to 396 s each on 16 vCPUs (AMD EPYC, Intel Xeon).", "r²SCAN response to a field in VASP, 4 runs (101 atoms): 569 to 1,270 s each on 16 vCPUs (AMD EPYC, Intel Xeon).", "r²SCAN+rVV10 force constants in VASP, 4 runs (101 atoms): 338 to 622 s each on 16 vCPUs (AMD EPYC).", "r²SCAN+rVV10 elastic constants in VASP, 6 runs (99 to 101 atoms): 582 to 761 s each on 16 vCPUs (AMD EPYC, Intel Xeon).", "HSE06 levels in VASP, 4 runs (101 atoms): 85 to 147 s each on 16 vCPUs (AMD EPYC, Intel Xeon).", "r²SCAN optical spectrum in VASP, 4 runs (101 atoms): 279 to 694 s each on 16 vCPUs (AMD EPYC, Intel Xeon)."]}